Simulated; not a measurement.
{"formula": "C6H7NO2S", "space_group": "Pc", "property": "point defect", "of": {"defect": "O vacancy", "site": ["O", "2a", 0.6674, 0.152, 0.2632]}, "method": {"name": "DD-RSH-CAM supercell at one k-point, with the atoms held where r²SCAN+rVV10 left them after a search in PBEsol, and corrected for its size", "program": "VASP 6.6.1, with our DFT code for the band gap and the permittivities, and pydefect 0.10.1 for the correction", "known_error": "Seven anion vacancies' levels were 0.2 eV from measured ones on average."}, "notes": ["The remaining notes are on the crystal's structure and ground state.", "In a crystal of molecules, the gap in r²SCAN+rVV10 was typically 35 to 45% narrower than by G₀W₀ in our tests."], "caution": "Some of these results are doubtful; see the notes after them.", "values": {"host_band_gap_eV": 6.59, "stable_charges": [1, 0], "transition_levels": [{"charges": "+1/0", "above_valence_band_eV": 0.55, "below_conduction_band_eV": 6.04}]}, "structure": {"cell": {"a": 8.065, "b": 4.902, "c": 8.644, "beta": 108.08}, "sites": [["C", "2a", 0, 0.0329, 0], ["C", "2a", 0.0053, 0.4161, 0.8229], ["C", "2a", 0.1729, 0.0831, 0.0884], ["C", "2a", 0.1783, 0.4634, 0.9124], ["C", "2a", 0.2614, 0.2991, 0.0449], ["C", "2a", 0.918, 0.2006, 0.8684], ["H", "2a", 0.2486, 0.3701, 0.379], ["H", "2a", 0.2391, 0.0484, 0.6898], ["H", "2a", 0.3959, 0.3391, 0.1143], ["H", "2a", 0.5999, 0.4838, 0.8774], ["H", "2a", 0.5978, 0.1863, 0.974], ["H", "2a", 0.9294, 0.1362, 0.5303], ["H", "2a", 0.9385, 0.4559, 0.2203], ["O", "2a", 0.6532, 0.275, 0.607], ["O", "2a", 0.6674, 0.152, 0.2632], ["N", "2a", 0.5797, 0.2784, 0.8643], ["S", "2a", 0.6962, 0.1388, 0.7622]], "relaxed_in": "r²SCAN+rVV10", "starting_structure": "a measured one from the Crystallography Open Database"}, "ground_state": {"method": "r²SCAN+rVV10", "program": "our DFT code", "energy_above_hull_meV_per_atom": 222, "magnetic_order": "none"}, "notes_on_the_results": {"notes": ["Charges from +2 to −2 were calculated, in a supercell of 68 atoms whose images lie 9.4 Å apart. There, at one mean-value k-point, away from Γ, VASP relaxed nine defect structures with PBEsol, and then, with r²SCAN+rVV10, the best at each charge that the defect held. A relaxation stops, often at its first step in the second functional, once it is predicted to gain under 4 meV more in the first or 8 meV in the second, and that gain is counted. One that runs out of steps may have up to 50 meV left. The size correction (after Kumagai and Oba) uses a static permittivity of 3.2 to 4.6 by axis. Of two sites it is on the one that is lowest at a charge of 0, by 0.05 eV in PBEsol. Its other charges were started only there, and on another site its levels may differ.", "VASP then ran DD-RSH-CAM on three of the defect's structures and on the perfect cell, with the atoms held. Those are the states that were stable in r²SCAN or might become so, and the hybrid hasn't tested any other charge. The valence-band top is the perfect cell's highest level, moved by r²SCAN's step from its k-point to the true top, and the gap of 6.6 eV is DD-RSH-CAM's by our DFT code. DD-RSH-CAM's share of exact exchange falls from 100% at short range to 36% at long range, which is the inverse of the crystal's electronic permittivity, and is half way between at 0.4 Å.", "As the Fermi level rises through the gap, the defect's charge goes from +1 to 0. (+1/0) lies 0.55 eV above the valence-band top and 6.04 eV below the conduction-band bottom. No negative state was found to be stable in the gap.", "Counting from the valence-band top, the study from r²SCAN+rVV10's energies, in HSE06's gap of 4.9 eV, has (+1/0) at 0.08 eV. That puts (+1/0) 4.84 eV below HSE06's conduction-band bottom. Not all of that study's levels are settled.", "At a charge of 0, its nearest S (at first 1.44 Å away) moves about 0.35 Å inwards. At a charge of +1, with one unpaired electron and 68% of the atoms' spin on one O and one S, its nearest S (at first 1.44 Å away) moves about 0.25 Å inwards.", "In DD-RSH-CAM some of the charge is in a band at a charge of +2, so that state is left out.", "At a charge of +1, DD-RSH-CAM leaves a force of 2.9 eV/Å, net of any in the perfect cell, on an atom, so that state might gain up to some tenths of an eV by relaxing.", "In the study in r²SCAN, the last hole at a charge of +1 is bound hardly more deeply, if at all, than one that traps itself in the perfect crystal, which gains 0.33 eV with its self-interaction avoided. So it may belong or pass to the host, and that charge may not be stable. In our tests on nine oxides of Zn, Cd or main-group metals, DD-RSH-CAM's gap was always wider than the measured one, by 0.7 eV on average. So this gap may be too wide, and levels may lie nearer one edge or both than is given.", "The remaining notes are on the crystal's structure and ground state.", "The crystal's relaxation moved far from the starting structure.", "Its volume ends 8% smaller and its cell's b ends 11% shorter than in the measured structure from which it began. The calculation leaves out thermal and zero-point expansion.", "Another structure of this formula, a measured one (COD 2018597) in space group P2_1/c, made of separate C₆H₇O₂NS molecules whose atoms are bonded differently, lies 58 meV per atom below the crystal."]}, "run_times": {"this_property": ["Our DFT code, r²SCAN DFPT permittivity and Born charges with their ground state (34 atoms, 32 k-points, further k-points of its own for the field's response): 25 s on 16 vCPUs (Intel Xeon).", "Our DFT code, RPA@r²SCAN dielectric matrix at one q-point with its ground state (34 atoms, 2 k-points, 1,355 empty bands, 150 eV screening cutoff): 51 s on 16 vCPUs (Intel Xeon).", "Our DFT code, DD-RSH-CAM single point (34 atoms, 16 k-points): 62 s on 16 vCPUs (Intel Xeon).", "Our DFT code, DD-RSH-CAM's screened stand-in single point with band energies (34 atoms, 16 k-points, bands at 3 k-points): 1.9 min on 16 vCPUs (Intel Xeon).", "Our DFT code, r²SCAN single point (34 atoms, 32 k-points): 18 s on 4 vCPUs (Intel Xeon).", "Our DFT code, r²SCAN single point (34 atoms, 120 k-points): 14 s on 16 vCPUs (Intel Xeon).", "Our DFT code, r²SCAN single point with band energies, 4 runs (34 atoms): from 10 s (54 k-points, bands at 4 k-points) to 28 s (32 k-points, bands at 90 k-points) on 16 vCPUs (Intel Xeon), summing to 68 s.", "Our DFT code, HSE06 single point with band energies (34 atoms, 16 k-points, bands at 3 k-points): 93 s on 16 vCPUs (Intel Xeon).", "Our DFT code, r²SCAN DFPT Γ-point phonons, permittivity and Born charges with their ground state (34 atoms, 32 k-points, further k-points of its own for the field's response): 2.0 min on 16 vCPUs (Intel Xeon).", "pydefect, finite-size charge corrections, 11 runs: 2 to 3 s each on 4 vCPUs (AMD EPYC), summing to 23 s.", "Its runs, timed or not, include those on the perfect crystal, and the semilocal search for the defect's structures."]}}